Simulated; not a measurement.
{"material": "P-31c Ti₃O(0001) on Immm Ti₃B₄(001)", "family": "joints between two conductors", "design": {"substrate": "Ti3B4", "film": "Ti3O", "fit": 1}, "method": "One abrupt interface between two stoichiometric slabs in vacuum, at 0 K, with the film strained to the substrate. Each crystal was relaxed beforehand in r²SCAN+rVV10 in VASP. The learned potential PET-MAD ranked its faces and endings, and with D3 chose the arrangement, and but for a ferromagnet set the film's thinning and inner displacements and each slab's far face, which DFT holds as they are. r²SCAN+rVV10 in our DFT code (PAW, 480 eV, dipole correction) relaxed up to 6 Å on each side of the interface, and the same atoms of each slab alone, for up to three pairs of endings. The values are those of the pair with the highest work of separation less what its two cuts cost in the potential.", "check_against_measurements": {"summary": "The works were compared with published values for 30 pairs. The 6 pairs of solid elements, whose values rest on estimated surface energies, were 0.27 J/m² off (root mean square), but the 24 of a metal on a carbide, nitride or boride, mostly measured as liquid drops and then raised by 28% (the median by which the solid metals' calculated surface energies exceed their liquids' measured surface tensions), were 1.3 J/m² too high on average, and their differences hardly beat predicting none (1.15 against 1.26 J/m²). The work functions of 41 faces, nearly all of elements, were 0.31 eV off, and 0.11 eV too low on average. Works between other compounds, and the distance, are unchecked. About a fifth of the library was added after this comparison: most of its magnets, ordered alloys and semimetals, every crystal of over 24 atoms, and those with Pr, Nd or a noble gas.", "properties": {"work of separation": {"bar": "missed, with an error in a change of 1.18 J/m², against a bar of 0.45 and 1.44 for predicting no change", "least_change_taken_as_resolved": "1.45 J/m²"}, "contact potential": {"bar": "missed, with an error in a change of 0.41 eV, against a bar of 0.30 and 0.82 for predicting no change", "least_change_taken_as_resolved": "0.45 eV"}}}, "known_limit": "Where a line on other endings gives only their values, their warnings weren't printed. Such an ending may have a field, charge in its bands, next to no gap or rearranged atoms, as about half of those in a test of junctions did.", "warnings": ["Nothing tests whether the two crystals would react, or whether this interface could be grown. Other faces, endings or oxygen contents can give very different values."], "substrate": {"formula": "Ti3B4", "space_group": "Immm", "lattice_lengths_A": [3.033, 3.254, 13.715], "face": "(001)", "cells_in_the_ending": 1, "outer_planes_before_relaxing": "Ti, B at 0.7 Å, B at 1.7 Å, Ti at 2.5 Å", "bare_work_function_eV": 3.82}, "film": {"formula": "Ti3O", "space_group": "P-31c", "lattice_lengths_A": [5.127, 5.127, 9.462], "face": "(0001)", "cells_in_the_ending": 1, "outer_planes_before_relaxing": "Ti₃, Ti₃ at 2.2 Å", "bare_work_function_eV": 4.74}, "fit": "4 cells of Ti₃O(0001) on 9 of Ti₃B₄(001), with [1-100] along [100], in 88.8 Å² and 222 atoms; the film is strained by +2.5% and −4.8% in the plane and +0.8% along its normal", "values": {"work_of_separation_J_per_m2": 3.43, "shortest_distance_across_A": 2.57, "contact_potential_eV": 0.92}, "standard_errors": {}, "definitions": {"work_of_separation_J_per_m2": "The energy to part the interface into two relaxed slabs, with the film still strained.", "shortest_distance_across_A": "The shortest distance between an atom of the substrate and one of the film.", "contact_potential_eV": "The film's work function less the substrate's, on the bare faces that join."}, "search": ["the learned potential PET-MAD, with D3's dispersion, relaxed 30 placings of 3 pairs of endings, and has a work of separation of 4.24 J/m² for this one", "Ti₃B₄ ends, before relaxing and in one cell of its face, in Ti, B at 0.7 Å, B at 1.7 Å, Ti at 2.5 Å", "Ti₃O ends, before relaxing and in one cell of its face, in Ti₃, Ti₃ at 2.2 Å"], "other_endings": ["in the same DFT with Ti₃O ending in O, Ti₃ at 1.3 Å, which ranks 0.65 J/m² behind: contact potential +0.30 eV and work of separation 2.64 J/m²", "in the same DFT with Ti₃O ending in O₂, Ti₃ at 1.3 Å, which ranks 1.05 J/m² behind: contact potential +0.92 eV and work of separation 2.39 J/m²"], "bonding": "shortest distance across 2.57 Å (Ti–Ti, the film's atom first); contacts within 1.17 times their covalent radii and 0.7 Å of both atoms' shortest: Ti–Ti 37.1 per nm² at 2.57–3.26 Å, Ti–B 9.0 per nm² at 2.76–2.85 Å", "structure": {"cell_A": [[9.1, 0.0, 0.0], [0.0, 9.762, 0.0], [0.0, 0.0, 40.32]], "symbols": "Ti B B Ti B B Ti Ti B B Ti B B Ti Ti B B Ti B B Ti Ti B B Ti B B Ti Ti B B Ti B B Ti Ti B B Ti B B Ti Ti B B Ti B B Ti Ti B B Ti B B Ti Ti B B Ti B B Ti Ti B B Ti B B Ti Ti B B Ti B B Ti Ti B B Ti B B Ti Ti B B Ti B B Ti Ti B B Ti B B Ti Ti B B Ti B B Ti Ti B B Ti B B Ti Ti B B Ti B B Ti Ti B B Ti B B Ti O O Ti Ti Ti Ti Ti Ti O O Ti Ti Ti Ti Ti Ti O O Ti Ti Ti Ti Ti Ti O O Ti Ti Ti Ti Ti Ti O O Ti Ti Ti Ti Ti Ti O O Ti Ti Ti Ti Ti Ti O O Ti Ti Ti Ti Ti Ti O O Ti Ti Ti Ti Ti Ti O O Ti Ti Ti Ti Ti Ti O O Ti Ti Ti Ti Ti Ti O O Ti Ti Ti Ti Ti Ti O O Ti Ti Ti Ti Ti Ti", "substrate_atoms": 126, "positions_from_the_learned_potential_A": [[9.1, 1.63, 6.8], [1.51, 3.25, 7.45], [3.03, 0.0, 8.39], [1.51, 1.63, 9.26], [3.03, 0.0, 10.15], [1.52, 0.0, 11.07], [3.03, 1.63, 11.78], [1.52, 3.25, 13.56], [9.1, 1.63, 14.27], [1.51, 1.63, 15.19], [9.1, 9.76, 16.07], [1.51, 1.63, 16.95], [3.02, 1.63, 17.83], [1.52, 0.03, 18.59], [9.1, 4.88, 6.8], [1.51, 6.51, 7.45], [3.03, 3.25, 8.39], [1.51, 4.88, 9.26], [3.03, 3.25, 10.15], [1.52, 3.26, 11.07], [3.03, 4.88, 11.78], [1.52, 6.51, 13.56], [0.0, 4.89, 14.29], [1.52, 4.89, 15.2], [9.1, 3.25, 16.07], [1.52, 4.88, 16.98], [3.04, 4.86, 17.86], [1.53, 3.23, 18.59], [9.1, 8.14, 6.8], [1.51, 0.0, 7.45], [3.03, 6.51, 8.39], [1.51, 8.14, 9.26], [3.03, 6.51, 10.15], [1.52, 6.51, 11.07], [3.03, 8.14, 11.78], [1.52, 9.76, 13.56], [0.0, 8.13, 14.29], [1.52, 8.13, 15.2], [0.01, 6.51, 16.11], [1.52, 8.14, 16.98], [3.04, 8.16, 17.86], [1.49, 6.51, 18.64], [3.03, 1.63, 6.8], [4.55, 3.25, 7.45], [6.06, 0.0, 8.39], [4.55, 1.63, 9.26], [6.07, 0.0, 10.15], [4.55, 0.0, 11.07], [6.07, 1.63, 11.78], [4.55, 3.25, 13.56], [3.03, 1.63, 14.27], [4.55, 1.63, 15.19], [3.03, 9.76, 16.07], [4.54, 1.63, 16.94], [6.06, 1.63, 17.83], [4.55, 0.03, 18.58], [3.03, 4.88, 6.8], [4.55, 6.51, 7.45], [6.06, 3.25, 8.39], [4.55, 4.88, 9.26], [6.07, 3.25, 10.15], [4.55, 3.26, 11.07], [6.07, 4.88, 11.78], [4.55, 6.51, 13.56], [3.04, 4.89, 14.29], [4.55, 4.89, 15.2], [3.03, 3.25, 16.07], [4.55, 4.88, 16.98], [6.08, 4.86, 17.85], [4.57, 3.22, 18.59], [3.03, 8.14, 6.8], [4.55, 0.0, 7.45], [6.06, 6.51, 8.39], [4.55, 8.14, 9.26], [6.07, 6.51, 10.15], [4.55, 6.51, 11.07], [6.07, 8.14, 11.78], [4.55, 9.76, 13.56], [3.03, 8.13, 14.29], [4.55, 8.13, 15.2], [3.04, 6.51, 16.11], [4.55, 8.14, 16.98], [6.07, 8.16, 17.87], [4.52, 6.51, 18.64], [6.06, 1.63, 6.8], [7.58, 3.25, 7.45], [9.1, 0.0, 8.39], [7.58, 1.63, 9.26], [9.1, 0.0, 10.15], [7.58, 0.0, 11.07], [9.1, 1.63, 11.78], [7.58, 3.25, 13.56], [6.06, 1.63, 14.27], [7.58, 1.63, 15.19], [6.06, 9.76, 16.07], [7.58, 1.63, 16.94], [9.09, 1.63, 17.83], [7.59, 0.02, 18.58], [6.06, 4.88, 6.8], [7.58, 6.51, 7.45], [9.1, 3.25, 8.39], [7.58, 4.88, 9.26], [9.1, 3.25, 10.15], [7.58, 3.26, 11.07], [9.1, 4.88, 11.78], [7.58, 6.51, 13.56], [6.07, 4.89, 14.29], [7.59, 4.89, 15.2], [6.06, 3.25, 16.07], [7.59, 4.88, 16.98], [0.01, 4.86, 17.86], [7.6, 3.22, 18.58], [6.06, 8.14, 6.8], [7.58, 0.0, 7.45], [9.1, 6.51, 8.39], [7.58, 8.14, 9.26], [9.1, 6.51, 10.15], [7.58, 6.51, 11.07], [9.1, 8.14, 11.78], [7.58, 9.76, 13.56], [6.07, 8.13, 14.29], [7.59, 8.13, 15.2], [6.07, 6.51, 16.11], [7.59, 8.13, 16.98], [0.01, 8.16, 17.86], [7.56, 6.5, 18.64], [5.13, 0.28, 33.52], [6.69, 2.7, 33.52], [8.18, 3.45, 32.58], [5.22, 3.51, 32.56], [6.59, 1.06, 32.55], [6.66, 9.07, 30.26], [0.56, 9.09, 30.3], [8.22, 1.76, 30.32], [5.14, 0.16, 29.05], [8.17, 0.15, 29.04], [6.66, 1.0, 27.81], [0.53, 0.99, 27.77], [8.23, 8.3, 27.75], [8.18, 1.63, 25.47], [5.21, 1.65, 25.54], [6.62, 4.06, 25.58], [5.16, 0.07, 24.27], [6.64, 2.47, 24.22], [8.11, 3.3, 22.96], [5.09, 3.3, 22.89], [6.74, 0.85, 22.93], [6.32, 8.66, 20.6], [0.27, 8.71, 20.66], [8.72, 1.63, 20.57], [5.13, 5.16, 33.52], [6.69, 7.58, 33.52], [8.18, 8.33, 32.58], [5.22, 8.39, 32.56], [6.59, 5.95, 32.55], [6.66, 4.19, 30.26], [0.56, 4.21, 30.3], [8.22, 6.64, 30.32], [5.14, 5.04, 29.05], [8.17, 5.03, 29.04], [6.66, 5.89, 27.81], [0.53, 5.87, 27.77], [8.23, 3.42, 27.75], [8.16, 6.55, 25.58], [5.2, 6.51, 25.59], [6.59, 9.0, 25.59], [5.12, 4.84, 24.33], [6.66, 7.38, 24.36], [8.17, 8.25, 23.17], [5.19, 8.2, 23.08], [6.59, 5.71, 23.17], [6.41, 4.29, 20.65], [0.28, 4.33, 20.65], [8.07, 6.52, 21.18], [0.58, 2.72, 33.52], [2.14, 5.14, 33.52], [3.63, 5.89, 32.58], [0.67, 5.95, 32.56], [2.04, 3.5, 32.55], [2.11, 1.75, 30.26], [5.11, 1.77, 30.3], [3.67, 4.2, 30.32], [0.59, 2.6, 29.05], [3.62, 2.59, 29.04], [2.11, 3.45, 27.81], [5.08, 3.43, 27.77], [3.68, 0.98, 27.75], [3.6, 4.05, 25.53], [0.61, 4.06, 25.56], [2.03, 6.52, 25.62], [0.58, 2.48, 24.22], [2.08, 4.87, 24.34], [3.59, 5.76, 23.26], [0.59, 5.74, 23.19], [1.98, 3.35, 22.88], [2.67, 1.63, 20.58], [5.7, 1.59, 20.58], [3.34, 4.31, 20.65], [0.58, 7.6, 33.52], [2.14, 0.26, 33.52], [3.63, 1.01, 32.58], [0.67, 1.07, 32.56], [2.04, 8.39, 32.55], [2.11, 6.63, 30.26], [5.11, 6.65, 30.3], [3.67, 9.08, 30.32], [0.59, 7.48, 29.05], [3.62, 7.47, 29.04], [2.11, 8.33, 27.81], [5.08, 8.31, 27.77], [3.68, 5.86, 27.75], [3.63, 8.96, 25.51], [0.67, 9.01, 25.57], [2.06, 1.67, 25.55], [0.57, 7.39, 24.37], [2.16, 0.08, 24.28], [3.72, 0.89, 23.0], [0.76, 0.88, 22.94], [2.06, 8.2, 23.1], [2.01, 6.47, 21.15], [5.0, 6.45, 21.15], [3.31, 8.71, 20.66]], "relaxed_positions_A": [[9.1, 1.63, 6.8], [1.51, 3.25, 7.45], [3.03, 0.0, 8.39], [1.51, 1.63, 9.26], [3.03, 0.0, 10.15], [1.52, 0.0, 11.07], [3.03, 1.63, 11.78], [1.52, 3.25, 13.56], [9.1, 1.63, 14.28], [1.51, 1.63, 15.2], [9.1, 9.76, 16.08], [1.5, 1.63, 16.95], [3.01, 1.63, 17.86], [1.51, 0.03, 18.59], [9.1, 4.88, 6.8], [1.51, 6.51, 7.45], [3.03, 3.25, 8.39], [1.51, 4.88, 9.26], [3.03, 3.25, 10.15], [1.52, 3.26, 11.07], [3.03, 4.88, 11.78], [1.52, 6.51, 13.56], [0.0, 4.88, 14.29], [1.52, 4.88, 15.22], [9.1, 3.26, 16.08], [1.53, 4.88, 16.99], [3.05, 4.86, 17.89], [1.53, 3.23, 18.6], [9.1, 8.14, 6.8], [1.51, 0.0, 7.45], [3.03, 6.51, 8.39], [1.51, 8.14, 9.26], [3.03, 6.51, 10.15], [1.52, 6.51, 11.07], [3.03, 8.14, 11.78], [1.52, 9.76, 13.56], [0.0, 8.13, 14.29], [1.52, 8.13, 15.21], [0.01, 6.51, 16.11], [1.53, 8.14, 16.98], [3.05, 8.16, 17.88], [1.52, 6.52, 18.64], [3.03, 1.63, 6.8], [4.55, 3.25, 7.45], [6.06, 0.0, 8.39], [4.55, 1.63, 9.26], [6.07, 0.0, 10.15], [4.55, 0.0, 11.07], [6.07, 1.63, 11.78], [4.55, 3.25, 13.56], [3.03, 1.63, 14.28], [4.54, 1.63, 15.2], [3.03, 9.76, 16.08], [4.53, 1.63, 16.95], [6.04, 1.63, 17.85], [4.54, 0.03, 18.58], [3.03, 4.88, 6.8], [4.55, 6.51, 7.45], [6.06, 3.25, 8.39], [4.55, 4.88, 9.26], [6.07, 3.25, 10.15], [4.55, 3.26, 11.07], [6.07, 4.88, 11.78], [4.55, 6.51, 13.56], [3.04, 4.88, 14.29], [4.56, 4.88, 15.22], [3.03, 3.26, 16.09], [4.57, 4.88, 16.99], [6.09, 4.87, 17.89], [4.56, 3.23, 18.6], [3.03, 8.14, 6.8], [4.55, 0.0, 7.45], [6.06, 6.51, 8.39], [4.55, 8.14, 9.26], [6.07, 6.51, 10.15], [4.55, 6.51, 11.07], [6.07, 8.14, 11.78], [4.55, 9.76, 13.56], [3.04, 8.13, 14.29], [4.56, 8.13, 15.21], [3.04, 6.51, 16.11], [4.56, 8.14, 16.98], [6.08, 8.16, 17.88], [4.55, 6.52, 18.65], [6.06, 1.63, 6.8], [7.58, 3.25, 7.45], [9.1, 0.0, 8.39], [7.58, 1.63, 9.26], [9.1, 0.0, 10.15], [7.58, 0.0, 11.07], [9.1, 1.63, 11.78], [7.58, 3.25, 13.56], [6.06, 1.63, 14.28], [7.58, 1.63, 15.2], [6.06, 9.76, 16.08], [7.56, 1.63, 16.95], [9.07, 1.63, 17.86], [7.58, 0.02, 18.59], [6.06, 4.88, 6.8], [7.58, 6.51, 7.45], [9.1, 3.25, 8.39], [7.58, 4.88, 9.26], [9.1, 3.25, 10.15], [7.58, 3.26, 11.07], [9.1, 4.88, 11.78], [7.58, 6.51, 13.56], [6.07, 4.88, 14.29], [7.59, 4.88, 15.22], [6.07, 3.26, 16.08], [7.6, 4.88, 16.99], [0.02, 4.87, 17.89], [7.59, 3.22, 18.58], [6.06, 8.14, 6.8], [7.58, 0.0, 7.45], [9.1, 6.51, 8.39], [7.58, 8.14, 9.26], [9.1, 6.51, 10.15], [7.58, 6.51, 11.07], [9.1, 8.14, 11.78], [7.58, 9.76, 13.56], [6.07, 8.13, 14.29], [7.59, 8.13, 15.21], [6.07, 6.51, 16.12], [7.6, 8.14, 16.98], [0.01, 8.16, 17.87], [7.59, 6.51, 18.65], [5.12, 0.23, 33.58], [6.68, 2.66, 33.58], [8.17, 3.4, 32.64], [5.21, 3.46, 32.62], [6.59, 1.02, 32.6], [6.66, 9.02, 30.32], [0.55, 9.05, 30.36], [8.22, 1.71, 30.38], [5.14, 0.11, 29.11], [8.16, 0.11, 29.1], [6.66, 0.96, 27.87], [0.53, 0.94, 27.83], [8.22, 8.26, 27.81], [8.17, 1.57, 25.5], [5.21, 1.62, 25.6], [6.6, 4.02, 25.63], [5.16, 0.04, 24.33], [6.66, 2.44, 24.27], [8.1, 3.31, 23.0], [5.1, 3.28, 22.92], [6.71, 0.81, 23.0], [6.28, 8.63, 20.59], [0.25, 8.69, 20.64], [8.72, 1.64, 20.6], [5.12, 5.11, 33.58], [6.68, 7.54, 33.58], [8.17, 8.28, 32.64], [5.21, 8.34, 32.62], [6.59, 5.9, 32.6], [6.66, 4.14, 30.32], [0.55, 4.17, 30.36], [8.22, 6.6, 30.38], [5.14, 4.99, 29.11], [8.16, 4.99, 29.1], [6.66, 5.84, 27.87], [0.53, 5.82, 27.83], [8.22, 3.38, 27.81], [8.14, 6.5, 25.62], [5.18, 6.48, 25.65], [6.58, 8.96, 25.66], [5.11, 4.82, 24.37], [6.66, 7.34, 24.42], [8.17, 8.25, 23.22], [5.21, 8.18, 23.12], [6.57, 5.69, 23.2], [6.42, 4.35, 20.67], [0.24, 4.39, 20.65], [8.02, 6.58, 21.21], [0.57, 2.67, 33.58], [2.13, 5.1, 33.58], [3.62, 5.84, 32.64], [0.66, 5.9, 32.62], [2.04, 3.46, 32.6], [2.11, 1.7, 30.32], [5.1, 1.73, 30.36], [3.67, 4.15, 30.38], [0.59, 2.55, 29.11], [3.61, 2.55, 29.1], [2.11, 3.4, 27.87], [5.08, 3.38, 27.83], [3.67, 0.94, 27.81], [3.59, 3.99, 25.56], [0.61, 4.02, 25.61], [2.02, 6.49, 25.67], [0.56, 2.44, 24.27], [2.06, 4.84, 24.38], [3.57, 5.73, 23.29], [0.58, 5.73, 23.2], [1.93, 3.33, 22.89], [2.66, 1.59, 20.59], [5.65, 1.57, 20.62], [3.33, 4.33, 20.69], [0.57, 7.55, 33.58], [2.13, 0.22, 33.58], [3.62, 0.96, 32.64], [0.66, 1.02, 32.62], [2.04, 8.34, 32.6], [2.11, 6.58, 30.32], [5.1, 6.61, 30.36], [3.67, 9.04, 30.38], [0.59, 7.43, 29.11], [3.61, 7.43, 29.1], [2.11, 8.28, 27.87], [5.08, 8.26, 27.83], [3.67, 5.82, 27.81], [3.61, 8.93, 25.55], [0.67, 8.97, 25.63], [2.05, 1.63, 25.61], [0.55, 7.35, 24.43], [2.16, 0.05, 24.33], [3.72, 0.86, 23.07], [0.78, 0.85, 22.97], [2.06, 8.17, 23.13], [1.97, 6.48, 21.17], [4.95, 6.45, 21.19], [3.26, 8.66, 20.62]], "largest_force_eV_per_A": 0.063}, "run_times": ["structure search with the learned potential PET-MAD and D3 (222 atoms): 353 s on 16 vCPUs (AMD EPYC).", "r²SCAN+rVV10 relaxation of a slab in our DFT code, 7 runs (96 to 222 atoms): 77 to 1,452 s each on 16 vCPUs (AMD EPYC, Intel Xeon).", "r²SCAN+rVV10 single point of a slab in our DFT code, 3 runs (222 atoms): 266 to 556 s each on 60 vCPUs (AMD EPYC).", "r²SCAN+rVV10 single point of a slab in our DFT code, 4 runs (96 to 126 atoms): 74 to 296 s each on 16 vCPUs (AMD EPYC)."]}